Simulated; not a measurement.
{"formula": "LaCu2F6", "space_group": "C2/m", "property": "relaxed structure and formation energy", "method": {"name": "r²SCAN", "program": "dft", "known_error": "On oxides and halides in our tests, it missed measured formation enthalpies by 0.07 eV per atom and volumes by 1% on average. Its competing phases and elements may have used any of our builds. Put on one zero, their energies agreed within 0.13 meV per atom in nine of ten, but about one magnetic run in fifty ended in another state."}, "notes": ["A learned potential took the relaxation's first steps, and DFT finished it. No distortion of lower symmetry was looked for, except any that an order of spins or orbitals brings, so the crystal may be unstable against one.", "The hull is built from a list of measured and predicted phases of these elements, in the same method. Most of those were relaxed by a learned potential and then loosely by DFT, which in a few left the potential's cell as it was.", "In our tests the cohesive energies of 22 transition metals missed by 0.4 eV per atom on average, and a compound carries its elements' errors in proportion.", "The states at the Fermi level are averaged over about 0.1 eV.", "A label such as F1 counts that element's sites, in the structure's order.", "The formation energy is relative to double hcp La, fcc Cu and F₂ molecules.", "Our list of phases has no other structure of this formula, so none was compared.", "Without a U, r²SCAN can turn an insulating oxide or halide with moments into a metal.", "r²SCAN can give a metal moments that are too large, or that the real one lacks, and can choose the wrong order."], "caution": "Some of these results are doubtful; see the notes after them.", "structure": {"cell": {"a": 10.878, "b": 4.073, "c": 7.447, "beta": 126.34}, "sites": [["La", "2a", 0, 0, 0], ["Cu", "4i", 0.1785, 0, 0.6179], ["F", "4i", 0.0046, 0, 0.6893], ["F", "4i", 0.2703, 0, 0.3536], ["F", "4i", 0.3569, 0, 0.9351]], "relaxed_in": "r²SCAN", "before_relaxation": {"source": "a calculated one from the Alexandria database", "space_group": "C2/m", "cell": {"a": 11.163, "b": 4.107, "c": 7.513, "beta": 126.84}, "sites": [["La", "2a", 0, 0, 0], ["Cu", "4i", 0.1786, 0, 0.6242], ["F", "4i", 0.0006, 0, 0.688], ["F", "4i", 0.2694, 0, 0.3449], ["F", "4i", 0.3615, 0, 0.9401]]}}, "values": {"formation_energy_eV_per_atom": -2.786, "energy_above_hull_meV_per_atom": 134, "cohesive_energy_eV_per_atom": 4.67, "band_gap_eV": 0.0, "states_at_fermi_level_per_eV_per_atom": 0.3, "unenhanced_sommerfeld_coefficient_mJ_per_K2_per_mol_of_atoms": 0.7, "density_g_per_cm3": 4.75, "volume_Å3_per_atom": 14.76, "magnetic_order": "ferromagnetic", "kind_of_order_is_decided_in_this_method": false, "net_moment_μB_per_formula_unit": 1.0, "dimensions_of_bonding": 3, "is_polar": false, "nearest_neighbours_Å": {"Cu–F": 1.95, "La–F": 2.34}, "neighbours": {"La": "8 F (2 at 2.34, 4 at 2.43 and 2 at 2.53 Å) [LaF₈ cube]", "Cu": "6 F (5 at 1.95 to 2.25 and 1 at 2.68 Å)", "F1": "2 Cu at 1.95 and 2.25 Å and 1 La at 2.34 Å", "F2": "3 Cu (2 at 2.09 and 1 at 2.68 Å, the nearest two 154° apart) and 1 La at 2.53 Å", "F3": "1 Cu at 1.98 Å and 2 La at 2.43 Å"}, "shortest_distances_of_other_pairs_Å": {"Cu–Cu": 3.18, "La–Cu": 3.56}, "lowest_mixture_of_other_formulas": [{"formula": "CuF2", "space_group": "P2_1/c", "share_of_atoms": 0.5, "formation_energy_eV_per_atom": -1.833, "structure_is_from": "the Materials Project"}, {"formula": "LaF3", "space_group": "P-3c1", "share_of_atoms": 0.444, "formation_energy_eV_per_atom": -4.508, "structure_is_from": "the Materials Project"}, {"formula": "Cu", "share_of_atoms": 0.056}], "energy_above_that_mixture_meV_per_atom": 134}, "notes_on_the_results": {"notes": ["Through its 8 F, La shares edges with 2 La and 6 Cu, and corners with 2 Cu. Through its 6 F, Cu shares edges with 3 La and 3 Cu, and corners with 1 La and 2 Cu (Cu–F–Cu 154°).", "The magnetic order is undecided, since the lowest states are too close to rank with confidence.", "It has no gap, as the valence and conduction bands overlap, by at least 0.50 eV."]}, "run_times": {"relaxation_and_ground_state": ["The learned potential PET-MAD, first guess at the structure, which DFT may not use (9 atoms): 18 s on 4 vCPUs (Intel Xeon).", "r²SCAN single point, 7 runs (9 atoms): from 9 s (144 k-points, light settings) to 17 s (144 k-points, spin-polarised, light settings) on 4 vCPUs (Intel Xeon), summing to 87 s.", "r²SCAN single point, 14 runs (spin-polarised): from 5 s (18 atoms, 80 k-points, light settings) to 40 s (18 atoms, 384 k-points) on 16 vCPUs, summing to 3.0 min.", "r²SCAN relaxation (9 atoms, 300 k-points, spin-polarised, 7 steps): 13 s on 16 vCPUs (AMD EPYC).", "r²SCAN single point with band energies, 3 runs (9 atoms, 768 k-points, spin-polarised): from 12 s (bands at 28 k-points) to 28 s (bands at 477 k-points) on 16 vCPUs (Intel Xeon), summing to 64 s.", "Together these used 76 vCPU-minutes."]}}